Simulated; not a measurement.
{"formula": "CuSnGeTe3", "space_group": "P2_1/m", "property": "Mössbauer parameters", "of": {"nucleus": "119Sn"}, "method": {"name": "r²SCAN+rVV10", "program": "dft", "known_error": "In our tests its isomer shifts missed 27 measured ones by 0.12 mm/s on average, and its splittings were typically a quarter off, and too large for tin(II)."}, "notes": ["The parameters are for atoms at rest. Velocities are for the γ ray of 23.87 keV. The splitting has the sign of eQVzz, for the excited level's tabulated quadrupole moment Q of −132 mb (Stone, IAEA, INDC(NDS)-0833, 2021).", "The isomer shift is against CaSnO₃ or SnO₂, from the density at the nucleus by a straight line that is fitted to the measured shifts of 27 sites. How well it ranks similar crystals hasn't been tested.", "Spin–orbit coupling is left out, which can move the gradients at and beside Sn and Te. In our tests it moved some heavy elements' by next to nothing, and Bi's in Bi₂Se₃ by over half."], "values": {"sites": {"Sn": {"isomer_shift_mm_per_s": 3.27, "quadrupole_splitting_mm_per_s": 0.34, "Vzz_1e21_V_per_m2": -4.05, "asymmetry": 0.33, "Vzz_axis": "along c"}}}, "structure": {"cell": {"a": 8.607, "b": 4.212, "c": 9.222, "beta": 103.43}, "sites": [["Cu", "2e", 0.0736, 0.25, 0.0314], ["Sn", "2e", 0.174, 0.25, 0.6909], ["Ge", "2e", 0.6586, 0.25, 0.6443], ["Te", "2e", 0.1075, 0.25, 0.3581], ["Te", "2e", 0.5659, 0.25, 0.3192], ["Te", "2e", 0.758, 0.25, 0.9677]], "relaxed_in": "r²SCAN+rVV10", "starting_structure": "a calculated one from the Alexandria database"}, "ground_state": {"method": "r²SCAN+rVV10", "program": "dft", "energy_above_hull_meV_per_atom": 79, "magnetic_order": "none"}, "notes_on_the_results": {"notes": ["By Löwdin's projections, Sn's valence shell holds 1.83 s and 2.04 p electrons, of which the p orbital along the axis of Vzz holds 0.71 electrons, and the two across it 0.66 each on average. These counts move charge from anions to cations, so they compare only between sites with like neighbours, and to about 0.03 electron. In our tests an imbalance of under 0.2 electron followed the gradient poorly. In a few test crystals an s electron was worth about +3.6 mm/s of shift, and a p electron −0.4."]}, "run_times": {"this_property": ["r²SCAN+rVV10 single point with electric field gradients, 2 runs (12 atoms): 23 s (294 k-points) and 27 s (616 k-points) on 16 vCPUs (Intel Xeon).", "r²SCAN+rVV10 single point (12 atoms, 294 k-points): 32 s on 16 vCPUs (Intel Xeon).", "Together these used 22 vCPU-minutes."]}}